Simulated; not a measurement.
{"formula": "Cs2TlP", "space_group": "Imm2", "property": "refractive index and optical absorption", "method": {"name": "r²SCAN+rVV10 by independent particles, moved to HSE06's gap, without excitons, local fields, phonons or spin–orbit coupling", "program": "dft", "known_error": "In our tests on 54 crystals with direct gaps over 1.2 eV, it missed the refractive index measured below the gap by 3% on average, while Abbe numbers were about a quarter too high, and absorption near the edge was often only half the measured."}, "notes": ["If p, d or f levels of Tl form a band edge, spin–orbit coupling mixes them, which can brighten a weak or forbidden transition, though not one that parity forbids, and can shrink the spread between polarisations.", "Coordinates of k are in the reciprocal axes of the conventional cell.", "The remaining notes are on the crystal's structure and ground state.", "Without spin–orbit coupling, a narrow gap in r²SCAN+rVV10 of a compound of Sb, Te, Hg or Tl can be too wide as well as too narrow."], "caution": "Some of these results are doubtful; see the notes after them.", "structure": {"cell": {"a": 4.261, "b": 10.61, "c": 7.428}, "sites": [["Cs", "4d", 0, 0.1834, 0], ["Tl", "2a", 0, 0, 0.4996], ["P", "2b", 0, 0.5, 0.7716]], "relaxed_in": "r²SCAN+rVV10", "starting_structure": "a calculated one from the Alexandria database"}, "values": {"refractive_index_at_long_wavelengths": 2.8, "electronic_permittivity": 7.84, "refractive_index_at_589_nm": 2.66, "refractive_index_at_589_nm_by_polarisation": {"along a": 2.83, "along b": 1.89, "along c": 3.15}, "birefringence_at_long_wavelengths": 0.781, "birefringence_at_589_nm": 1.256, "abbe_number": null, "onset_of_direct_absorption_at_1_per_μm_eV": 1.08, "onset_above_band_gap_eV": 0.21, "onset_of_direct_absorption_at_10_per_μm_eV": 1.61, "direct_absorption_at_589_nm_per_μm": 13, "efficiency_of_an_ideal_solar_cell_0.5_μm_thick_by_direct_absorption_percent": 23.9}, "ground_state": {"method": "r²SCAN+rVV10", "program": "dft", "energy_above_hull_meV_per_atom": 60, "magnetic_order": "none"}, "notes_on_the_results": {"notes": ["Every transition is moved up by 0.28 eV, which makes the least direct gap 1.07 eV, as in HSE06. The band gap in HSE06 is 0.88 eV, and without phonons nothing is absorbed between the two.", "The transition across r²SCAN+rVV10's least direct gap, at the zone-boundary point k = (0, 0.5, 0.5), is weak: its Kane energy 2|p|²/m is 0.84 eV, as a mean over polarisations (0.00 along a, 0.01 along b and 2.5 along c). The first transition at that point whose mean Kane energy is 1 eV or more lies 1.76 eV higher.", "Some polarisation reaches 1 per μm at 1.07 eV, and at 1.37 eV all of them do, a spread of 0.29 eV. By axis, it is first reached at 1.37 eV along a, 1.33 eV along b and 1.07 eV along c.", "Up to 8 eV, the mean ε₂, smoothed by 0.1 eV, has 5 peaks, of which the lowest in energy and the most prominent are 7.6 at 1.8 eV, 10 at 2.8 eV, 5.2 at 4.8 eV and 3.7 at 7.0 eV.", "Light of 589 nm lies above the direct gap, so the index there is the real part of a complex one, which we haven't tested and which can change fast with the wavelength. The mean index rises by 0.4653 from 656 to 486 nm, for an Abbe number of 3.6, which doesn't count, since the crystal absorbs at or near those wavelengths.", "Sunlight (AM1.5G) offers 52.1 mA/cm² above the band gap of 0.88 eV, of which a film 500 nm thick on a mirror, with no reflection at its front, absorbs 44.2 by direct transitions. With only the radiative loss of a perfect absorber with that gap, a film's efficiency would be 23.9%.", "The onsets share the error of HSE06's gap. In our tests on 27 semiconductors to which it gave under 1 eV, HSE06 missed the measured gap by 0.2 eV on average."]}, "run_times": {"this_property": ["HSE06 single point with band energies (4 atoms, 128 k-points, bands at 1 k-point): 23 s on 16 vCPUs (AMD EPYC).", "r²SCAN+rVV10 single point with independent-particle optics (4 atoms, 192 k-points, 96-point k-mesh for the optics, 47 bands, k·p interpolation between the k-points): 34 s on 4 vCPUs (Intel Xeon).", "r²SCAN+rVV10 single point with independent-particle optics (4 atoms, 192 k-points, 1 k-point for the optics, 8 empty bands): 31 s on 4 vCPUs (Intel Xeon).", "Together these used 10 vCPU-minutes."]}}